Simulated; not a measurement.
{"formula": "Sr2BiV3O11", "space_group": "P-1", "property": "refractive index and optical absorption", "method": {"name": "r²SCAN by independent particles, moved to HSE06's gap, without excitons, local fields, phonons or spin–orbit coupling", "program": "dft", "known_error": "In our tests on 54 crystals with direct gaps over 1.2 eV, it missed the refractive index measured below the gap by 3% on average, while Abbe numbers were about a quarter too high, and absorption near the edge was often only half the measured."}, "notes": ["If p, d or f levels of Bi form a band edge, spin–orbit coupling mixes them, which can brighten a weak or forbidden transition, though not one that parity forbids, and can shrink the spread between polarisations.", "The onsets share the error of HSE06's gap. In our tests on 35 oxides of early transition metals to which it gave over 4 eV, HSE06's gap was always wider than the measured one, mostly an edge of absorption, by 1.0 eV on average.", "Coordinates of k are in the reciprocal axes of the conventional cell."], "caution": "Some of these results are doubtful; see the notes after them.", "values": {"refractive_index_at_long_wavelengths": 2.07, "electronic_permittivity": 4.27, "refractive_index_at_589_nm": 2.13, "refractive_index_at_589_nm_by_polarisation": {"at 32° from c": 2.09, "at 24° from a": 2.12, "at 25° from b": 2.18}, "birefringence_at_long_wavelengths": 0.08, "birefringence_at_589_nm": 0.09, "abbe_number": 23, "onset_of_direct_absorption_at_1_per_μm_eV": 4.08, "onset_above_band_gap_eV": 0.03, "onset_of_direct_absorption_at_10_per_μm_eV": 4.8, "direct_absorption_at_589_nm_per_μm": 0, "efficiency_of_an_ideal_solar_cell_0.5_μm_thick_by_direct_absorption_percent": 0.0}, "structure": {"cell": {"a": 6.984, "b": 7.009, "c": 10.225, "alpha": 98.87, "beta": 95.76, "gamma": 92.54}, "sites": [["Sr", "2i", 0.147, 0.2543, 0.4761], ["Sr", "2i", 0.1583, 0.6079, 0.8646], ["Bi", "2i", 0.3468, 0.076, 0.1406], ["V", "2i", 0.1392, 0.1114, 0.8351], ["V", "2i", 0.3423, 0.7634, 0.5391], ["V", "2i", 0.3683, 0.5769, 0.237], ["O", "2i", 0.0451, 0.0578, 0.2327], ["O", "2i", 0.084, 0.2584, 0.9726], ["O", "2i", 0.1634, 0.4655, 0.2633], ["O", "2i", 0.1861, 0.9139, 0.489], ["O", "2i", 0.2002, 0.2576, 0.7301], ["O", "2i", 0.1998, 0.6041, 0.5986], ["O", "2i", 0.3276, 0.7493, 0.1375], ["O", "2i", 0.3285, 0.9719, 0.8927], ["O", "2i", 0.4686, 0.1264, 0.3506], ["O", "2i", 0.4734, 0.6596, 0.4055], ["O", "2i", 0.4926, 0.4026, 0.1561]], "relaxed_in": "r²SCAN", "starting_structure": "a calculated one from the Materials Project"}, "ground_state": {"method": "r²SCAN", "program": "dft", "energy_above_hull_meV_per_atom": 0, "magnetic_order": "none"}, "notes_on_the_results": {"notes": ["Every transition is moved up by 1.00 eV, which makes the least direct gap 4.08 eV, as in HSE06. The band gap in HSE06 is 4.05 eV, and without phonons nothing is absorbed between the two.", "The transition across r²SCAN's least direct gap, at the zone-boundary point k = (0, 0.5, −0.5), is forbidden or nearly so: its Kane energy 2|p|²/m is under 0.01 eV. The first transition at that point whose mean Kane energy is 1 eV or more lies 1.18 eV higher.", "Some polarisation reaches 1 per μm at 4.08 eV, and at 4.26 eV all of them do, a spread of 0.19 eV. The first polarisation lies at 13° from b and the last at 16° from c, 84° apart.", "Up to 11 eV, the mean ε₂, smoothed, has peaks of 4.8 at 5.8 eV and 5.9 at 8.2 eV.", "Spin–orbit coupling, which is left out, narrows the least direct gap by 0.17 eV, and may move the onsets by as much.", "The remaining notes are on the crystal's structure and ground state.", "Without spin–orbit coupling, a wide gap in r²SCAN of an oxide of Bi is typically within about 10% of the measured edge of absorption."]}, "run_times": {"this_property": ["HSE06 single point with band energies (34 atoms, 12 k-points, bands at 2 k-points): 36 s on 16 vCPUs (AMD EPYC).", "r²SCAN single point with independent-particle optics, 2 runs (34 atoms, 40 k-points): 32 s (1 k-point for the optics, 104 empty bands) and 10 min (154 empty bands) on 16 vCPUs (AMD EPYC).", "Together these used 3.0 vCPU-hours."]}}